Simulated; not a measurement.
{"formula": "NiAu2Sn2", "space_group": "I4_1/amd", "property": "orbital make-up of the electronic states", "method": {"name": "r²SCAN, with Löwdin's projections of the states", "program": "our DFT code", "known_error": "In our tests on 61 crystals, our DFT code and VASP agreed within 0.05 eV on a centre and 1 point on a share nine times in ten, but another choice of orbitals often changes a share by 10 to 60% of itself, and typically moves a centre by 0.1 eV, or by 0.3 for an early metal's d and 0.7 for a metal's p."}, "notes": ["Our DFT code projects the states on free atoms' orbitals, made orthogonal by Löwdin's method, and our own script averages over energy, so counts and shares are approximate.", "A shell's centre is the mean energy of the middle 80% of its filled states, over all its element's atoms, and its marks are the means around their 10% and 90% points. Its count includes its share of the bonds, so a formally empty shell has one too.", "Energies are from the Fermi level, and states are counted down to −12 eV, or −17 for Sn 5s and Sn 5p. A shell may have gaps between its marks, so its centre is a mean and needn't be a level. Weight in a distant band can pull a mark far out, and the centre too.", "Densities of states are of both spins, and are converged to about 5%, except beside narrow peaks and in dips. Those at the Fermi level are averaged over about 0.1 eV, so beside a steep edge they take in its tail.", "The rest of the states lies in shells that aren't named, such as most elements' outer s, or in no orbital, as between the atoms. Most metals' empty p shells aren't projected on, so their neighbours' counts and shares take in part of that weight.", "These states are calculated without spin–orbit coupling, which would split Au 5d and Sn 5p."], "values": {"filled_shells": {"Ni 3d": {"electrons_per_atom": 9.0, "centre_eV": -1.91, "lower_mark_eV": -3.7, "upper_mark_eV": -1.0}, "Au 5d": {"electrons_per_atom": 9.7, "centre_eV": -4.86, "lower_mark_eV": -6.1, "upper_mark_eV": -3.0}, "Sn 5s": {"electrons_per_atom": 1.6, "centre_eV": -7.43, "lower_mark_eV": -10.0, "upper_mark_eV": -2.0}, "Sn 5p": {"electrons_per_atom": 2.7, "centre_eV": -3.76, "lower_mark_eV": -7.3, "upper_mark_eV": -0.7}}, "states_at_the_fermi_level_per_eV_per_atom": 0.42, "mean_states_per_eV_per_atom_in_ranges_from_the_fermi_level": {"−1.5 to 0 eV": 0.6, "−0.3 to 0 eV": 0.39, "0 to 0.3 eV": 0.39, "0 to 1.5 eV": 0.36}, "shares_at_the_fermi_level_percent": {"Sn 5p": 40, "Ni 3d": 22, "Sn 5s": 11, "Au 5d": 9, "the rest": 17}, "states_at_the_fermi_level_per_eV_per_atom_of_its_element": {"Ni 3d": 0.46, "Au 5d": 0.097, "Sn 5s": 0.12, "Sn 5p": 0.42}}, "structure": {"origin_choice": 2, "cell": {"a": 4.129, "c": 22.568}, "sites": [["Ni", "4a", 0, 0.75, 0.125], ["Au", "8e", 0, 0.25, 0.2034], ["Sn", "8e", 0, 0.25, 0.0625]], "relaxed_in": "r²SCAN", "starting_structure": "a calculated one from the Alexandria database"}, "ground_state": {"method": "r²SCAN", "program": "our DFT code", "energy_above_hull_meV_per_atom": 108, "magnetic_order": "none"}, "notes_on_the_results": {"notes": ["Within 1.5 eV of the Fermi level the density of states, per eV and atom and averaged over about 0.1 eV, is highest (1.10) at the lower end of that range. Within 1.5 eV of the Fermi level it is lowest (0.31) at +0.85 eV."]}, "run_times": {"this_property": ["Our DFT code, r²SCAN single point with density of states (10 atoms, 9×9×9 k-mesh, 16×16×16 k-mesh for the density of states): 56 s on 16 vCPUs (Intel Xeon)."]}}